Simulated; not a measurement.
{"formula": "Na2(HPO3F)2·5H2O", "space_group": "C2/c", "property": "band gap", "method": {"name": "HSE06, without phonons or spin–orbit coupling, but for the values that name the coupling", "program": "dft"}, "values": {"band_gap_eV": 7.33, "gap_type": "direct", "valence_top_at": "Γ", "conduction_bottom_at": "Γ", "least_direct_gap_eV": 7.33, "band_gap_with_spin_orbit_eV": 7.33}, "structure": {"cell": {"a": 19.17, "b": 5.166, "c": 12.349, "beta": 110.48}, "sites": [["Na", "8f", 0.02, 0.0876, 0.3802], ["H", "8f", 0.0406, 0.4448, 0.7584], ["H", "8f", 0.0836, 0.3738, 0.0152], ["H", "8f", 0.1133, 0.1293, 0.0884], ["H", "8f", 0.1531, 0.3955, 0.4374], ["H", "8f", 0.1568, 0.2666, 0.554], ["H", "8f", 0.2326, 0.51, 0.812], ["P", "8f", 0.164, 0.1607, 0.7842], ["O", "4e", 0, 0.435, 0.25], ["O", "8f", 0.0676, 0.2056, 0.0354], ["O", "8f", 0.0849, 0.112, 0.7695], ["O", "8f", 0.1233, 0.3469, 0.4835], ["O", "8f", 0.1831, 0.4522, 0.8171], ["O", "8f", 0.19, 0.0774, 0.6875], ["F", "8f", 0.2151, 0.0135, 0.895]], "relaxed_in": "r²SCAN+rVV10", "starting_structure": "a calculated one from the Materials Project"}, "ground_state": {"method": "r²SCAN+rVV10", "program": "dft", "energy_above_hull_meV_per_atom": 8, "band_gap_eV": 6.01, "magnetic_order": "none"}, "notes_on_the_results": {"notes": ["Spin–orbit coupling doesn't change the gap in r²SCAN on this structure, and so is taken not to change HSE06's."], "on_the_method": {"known_error": "In our tests on 19 crystals other than halides to which it gave over 6 eV, HSE06 missed the measured gap, mostly an edge of absorption, by 0.65 eV on average, and was usually too narrow."}}, "run_times": {"this_property": ["HSE06 single point with band energies (58 atoms, 10 k-points, bands at 4 k-points): 42 s on 16 vCPUs (AMD EPYC).", "r²SCAN single point, 2 runs (58 atoms): 8 s (20 k-points) and 17 s (81 k-points) on 16 vCPUs (AMD EPYC).", "r²SCAN single point with band energies, 2 runs (58 atoms, 20 k-points): 11 s (bands at 5 k-points) and 24 s (bands at 61 k-points) on 16 vCPUs (AMD EPYC).", "r²SCAN+SOC single point with band energies (58 atoms, 20 k-points, with a search for the band edges over many further k-points): 47 s on 16 vCPUs (AMD EPYC).", "Together these used 40 vCPU-minutes.", "Of these, the runs added for a study of the band edges with spin–orbit coupling (methods run: r²SCAN, r²SCAN+SOC) used 29 vCPU-minutes.", "A calculation may also rest on runs that weren't added for it."]}}